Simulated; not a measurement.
{"formula": "Ta5Mn4Pd", "space_group": "P4/mmm", "property": "orbital make-up of the electronic states", "method": {"name": "r²SCAN, with Löwdin's projections of the states", "program": "our DFT code", "known_error": "In our tests on 61 crystals, our DFT code and VASP agreed within 0.05 eV on a centre and 1 point on a share nine times in ten, but another choice of orbitals often changes a share by 10 to 60% of itself, and typically moves a centre by 0.1 eV, or by 0.3 for an early metal's d and 0.7 for a metal's p."}, "notes": ["Our DFT code projects the states on free atoms' orbitals, made orthogonal by Löwdin's method, and our own script averages over energy, so counts and shares are approximate.", "A shell's centre is the mean energy of the middle 80% of its filled states, over all its element's atoms, and its marks are the means around their 10% and 90% points. Its count includes its share of the bonds, so a formally empty shell has one too.", "Energies are from the Fermi level, and states are counted down to −12 eV, or −17 for Ta 5d. A shell may have gaps between its marks, so its centre is a mean and needn't be a level. Weight in a distant band can pull a mark far out, and the centre too.", "Densities of states are of both spins, and are converged to about 5%, except beside narrow peaks and in dips. Those at the Fermi level are averaged over about 0.1 eV, so beside a steep edge they take in its tail.", "The rest of the states lies in shells that aren't named, such as most elements' outer s, or in no orbital, as between the atoms. Most metals' empty p shells aren't projected on, so their neighbours' counts and shares take in part of that weight.", "These states are calculated without spin–orbit coupling, which would split Ta 5d."], "structure": {"cell": {"a": 3.017, "c": 16.056}, "sites": [["Ta", "1a", 0, 0, 0], ["Ta", "2g", 0, 0, 0.1904], ["Ta", "2g", 0, 0, 0.3809], ["Mn", "2h", 0.5, 0.5, 0.0951], ["Mn", "2h", 0.5, 0.5, 0.2862], ["Pd", "1d", 0.5, 0.5, 0.5]], "relaxed_in": "r²SCAN", "starting_structure": "a calculated one from the Alexandria database"}, "values": {"filled_shells": {"Ta 5d": {"electrons_per_atom": 4.0, "centre_eV": -2.9, "lower_mark_eV": -4.9, "upper_mark_eV": -1.0}, "Mn 3d": {"electrons_per_atom": 6.0, "centre_eV": -2.05, "lower_mark_eV": -3.9, "upper_mark_eV": -0.9}, "Pd 4d": {"electrons_per_atom": 9.2, "centre_eV": -3.9, "lower_mark_eV": -5.3, "upper_mark_eV": -2.0}}, "states_at_the_fermi_level_per_eV_per_atom": 0.32, "mean_states_per_eV_per_atom_in_ranges_from_the_fermi_level": {"−1.5 to 0 eV": 0.87, "−0.3 to 0 eV": 0.33, "0 to 0.3 eV": 0.42, "0 to 1.5 eV": 1.06}, "shares_at_the_fermi_level_percent": {"Ta 5d": 48, "Mn 3d": 28, "Pd 4d": 8, "the rest": 16}, "states_at_the_fermi_level_per_eV_per_atom_of_its_element": {"Ta 5d": 0.31, "Mn 3d": 0.23, "Pd 4d": 0.25}}, "ground_state": {"method": "r²SCAN", "program": "our DFT code", "energy_above_hull_meV_per_atom": 76, "magnetic_order": "none"}, "notes_on_the_results": {"notes": ["Within 1.5 eV of the Fermi level the density of states, per eV and atom and averaged over about 0.1 eV, is highest (2.15) at +1.20 eV. Within 1.5 eV of the Fermi level it is lowest (0.31) at −0.05 eV."]}, "run_times": {"this_property": ["Our DFT code, r²SCAN single point with density of states (10 atoms, 432 k-points, 1,936-point k-mesh for the density of states): 21 s on 16 vCPUs (AMD EPYC)."]}}